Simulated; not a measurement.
{"formula": "ScNbO4", "space_group": "Cmmm", "property": "band gap under pressure", "method": {"name": "r²SCAN, from cells of slightly less and more volume with the shape and atoms relaxed, at 0 K", "program": "dft", "known_error": "In our tests of r²SCAN on nine mostly stiff crystals without moments, the gap's dE/d ln V was on average 1.0 eV from the measured one and its dE/dP 7 meV per GPa, though a soft crystal's error per GPa can be many times that."}, "notes": ["The remaining notes are on the crystal's structure and ground state.", "The gap in r²SCAN is typically 20 to 30% too narrow, by our tests."], "values": {"gap_slope_with_pressure_meV_per_GPa": 6.8, "gap_slope_with_log_volume_eV": -1.33, "least_direct_gap_slope_with_log_volume_eV": -1.38, "hydrostatic_bulk_modulus_GPa": 196}, "structure": {"cell": {"a": 6.654, "b": 6.849, "c": 3.125}, "sites": [["Sc", "2a", 0, 0, 0], ["Nb", "2c", 0.5, 0, 0.5], ["O", "4h", 0.2066, 0, 0.5], ["O", "4i", 0, 0.3132, 0]], "relaxed_in": "r²SCAN", "starting_structure": "a calculated one from the Alexandria database"}, "ground_state": {"method": "r²SCAN", "program": "dft", "energy_above_hull_meV_per_atom": 58, "band_gap_eV": 2.58, "magnetic_order": "none"}, "notes_on_the_results": {"notes": ["With 2% less and more volume (steps of 0.02 in ln V), and the shape and atoms relaxed, the pressure changes by +4.13 and −3.71 GPa, which is a bulk modulus of 196 GPa. Each 1% of volume changes a by 0.31%, b by 0.51% and c by 0.18%.", "The r²SCAN gap changes by +30 meV when squeezed and by −23 meV when stretched, so dE/d ln V is −1.33 eV and dE/dP is 6.8 meV per GPa.", "The least direct gap changes by +31 meV when squeezed and by −24 meV when stretched, so its dE/d ln V is −1.38 eV and its dE/dP is 7.0 meV per GPa.", "The remaining notes are on the crystal's structure and ground state.", "The crystal lies 58 meV per atom above another structure of this formula, one from the Materials Project in space group P2/c."]}, "run_times": {"this_property": ["r²SCAN relaxation in a fixed cell, 6 runs (6 atoms, 512 k-points): from 9 s (1 step) to 16 s (3 steps) on 4 vCPUs (AMD EPYC), summing to 82 s.", "r²SCAN single point with band energies, 3 runs (6 atoms, 128 k-points, bands at 68 k-points): 7 s each on 4 vCPUs (AMD EPYC), summing to 21 s.", "Together these used 6.9 vCPU-minutes."]}}